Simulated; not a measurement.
{"material": "amorphous Ca₇₀Zr₃₀", "nominal_atomic_percent": {"Ca": 70.0, "Zr": 30.0}, "how_its_cells_were_made": "The learned potential PET-MAD-S 1.6 cooled 6 melts of about 100 atoms (starting temperature 1700 to 2100 K) at 19 to 23 K/ps, with its pressure corrected to DFT's, to 45% of their starting temperature, and then to 300 K in a few ps. VASP, in r²SCAN at one k-point, without spin, then relaxed each glass's atoms and volume at 0 K. So fast a quench leaves more disorder than a real glass has, and the composition may really crystallise or unmix.", "caution": "Some of these results are doubtful; see the notes after them.", "cell": "Number 2 of 6. One cell's values scatter about the glass's.", "atoms_in_the_cell": {"Ca": 70, "Zr": 30}, "structure": {"method": "A learned potential's quench, relaxed in r²SCAN by VASP.", "cubic_cell_side_angstrom": 15.475, "positions_angstrom": {"Ca": [[11.0, 6.87, 2.27], [15.33, 11.81, 10.7], [15.31, 14.24, 7.93], [8.81, 6.42, 7.58], [4.74, 11.3, 1.16], [14.59, 13.17, 14.38], [6.83, 8.03, 0.93], [14.54, 6.07, 9.18], [7.39, 0.82, 11.14], [9.14, 0.99, 14.41], [11.61, 3.87, 7.95], [14.64, 7.64, 3.33], [13.28, 3.77, 2.9], [1.71, 3.05, 14.27], [14.84, 6.04, 15.42], [8.04, 12.7, 8.11], [3.1, 12.35, 12.98], [13.19, 9.84, 0.54], [7.19, 7.3, 11.23], [12.51, 14.67, 11.47], [12.93, 0.68, 5.49], [12.04, 10.98, 12.45], [14.21, 3.95, 12.18], [10.85, 6.09, 10.84], [9.69, 10.55, 2.07], [10.66, 1.0, 2.21], [7.88, 4.18, 1.79], [10.13, 7.93, 14.15], [13.57, 7.76, 12.41], [0.74, 9.75, 13.71], [12.14, 6.96, 5.94], [8.03, 4.45, 13.43], [13.37, 1.21, 14.75], [10.72, 13.25, 15.06], [10.23, 0.41, 8.55], [15.42, 0.46, 2.29], [9.63, 9.72, 10.02], [2.41, 15.02, 15.15], [2.38, 8.1, 1.26], [7.8, 10.76, 13.74], [1.29, 1.43, 5.5], [5.52, 1.78, 0.05], [10.96, 2.48, 11.58], [13.13, 9.28, 8.85], [6.72, 9.11, 7.62], [9.82, 3.5, 4.91], [8.04, 3.6, 9.35], [6.18, 13.96, 13.97], [7.96, 7.36, 4.3], [0.58, 0.21, 11.7], [1.66, 4.17, 2.57], [12.92, 13.24, 2.66], [4.03, 0.83, 11.72], [7.53, 13.94, 1.91], [4.45, 5.34, 0.02], [15.21, 4.65, 6.0], [10.13, 10.09, 6.02], [11.94, 12.68, 8.32], [4.49, 8.87, 13.21], [1.77, 6.56, 12.11], [3.81, 14.88, 3.04], [13.72, 10.88, 5.32], [1.95, 3.7, 9.73], [9.08, 13.25, 11.45], [1.12, 11.87, 1.7], [9.61, 14.08, 5.01], [11.39, 4.36, 14.95], [4.84, 4.46, 11.68], [14.29, 1.94, 8.96], [6.81, 11.08, 4.51]], "Zr": [[5.01, 5.68, 3.52], [4.89, 11.96, 7.79], [4.21, 7.98, 9.74], [1.53, 9.93, 4.44], [2.97, 13.82, 9.75], [3.5, 4.21, 5.96], [4.69, 1.29, 5.77], [1.26, 8.83, 9.31], [4.91, 2.66, 8.4], [6.1, 14.18, 5.53], [4.39, 8.79, 3.85], [2.36, 6.39, 7.83], [5.54, 12.99, 10.7], [0.3, 8.46, 6.66], [3.13, 13.99, 6.56], [3.27, 9.17, 6.91], [5.07, 6.8, 6.03], [1.48, 11.41, 7.27], [5.33, 5.45, 8.46], [2.67, 0.78, 8.5], [3.49, 11.79, 4.74], [7.54, 1.24, 6.66], [6.42, 3.87, 5.8], [0.78, 13.15, 4.8], [5.59, 15.03, 8.46], [6.11, 10.46, 10.54], [4.68, 2.98, 3.23], [2.26, 6.93, 4.8], [3.1, 10.84, 10.0], [6.99, 1.38, 3.8]]}}, "density": {"method": "The volume that VASP's r²SCAN gave after the learned potential's quench.", "known_error": "Against 31 measured amorphous metals it was 3% high on average, and its root-mean-square error in a change was 9%.", "g_per_cm3": 2.48}, "resistivity": {"method": "Calculated by the Kubo–Greenwood formula, in r²SCAN without spin, by our plane-wave PAW DFT code, at 500 eV on a shifted 3×3×3 mesh. The formula's delta function is broadened to a half-width of 0.1 eV at 1/e of its height. The conductivity is averaged over the axes. The structure is VASP's relaxed one, with no thermal motion, so the temperature enters only by the Fermi function. Spin–orbit coupling, localisation beyond the cell, and a real sample's impurities, voids and surfaces are left out.", "known_error": "It narrowly missed our bar on 93 measured amorphous metals with under 40% of Mn, Fe and Co. It was about 10% low on average, and the root-mean-square error of the logarithm was 26% (32% among films), against 53% for one constant. By a split made afterwards, the 71 that are based on transition metals give 21% against 28%, with 83% of clearly different pairs in the right order, where our bar is 85%. All ten that measure over 300 µΩ cm came out at 0.4 to 0.7 of that. Only one of the 93 held nitrogen, and none was a boride or phosphide of an early transition metal.", "at_300_k_microohm_cm": 115.0, "at_other_broadenings_microohm_cm": {"0.05 eV": 116.0, "0.2 eV": 123.0, "0.4 eV": 155.0}, "notes_on_the_results": {"cautions": ["Among the checked alloys that were calculated at 100 to 200 µΩ cm, one constant did as well as this method (22%), so a small difference from another such alloy may not be real."]}}, "density_of_states": {"method": "Our sums over the same levels, in r²SCAN without spin, by our plane-wave PAW DFT code, each broadened by exp(−x²/s²) with s = 0.15 eV, and counting both spins.", "known_error": "It wasn't checked against measurements. A measured Sommerfeld coefficient is larger than the bare one, by the electrons' coupling to vibrations and spins.", "at_the_fermi_level_per_ev_and_atom": 1.2}, "notes_on_the_results": {"caution": ["Some or all of this alloy's cells have partly unmixed, into domains about as wide as a cell. So the values can depend on the cell's size, and needn't be a uniform glass's."]}, "run_times": ["r²SCAN ground state and Kubo–Greenwood sums in our DFT code (100 atoms): 747 s on 16 vCPUs (AMD EPYC)."]}